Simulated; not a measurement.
{"formula": "PbTaSe2", "space_group": "P-6m2", "property": "relaxed structure and ground state", "method": {"name": "revPBE", "program": "dft", "in_general": "The crystal is relaxed with density functional theory in a plane-wave PAW code, using revPBE, a GGA functional, with spin. DFT starts from a learned potential's guess (PET-MAD or PET-OMat) where that lies near the starting structure, and from the starting structure too where the guess goes far. A few collinear magnetic orders are tried wherever a moment survives, and the relaxation keeps the starting symmetry unless such an order lowers it. All this is at 0 K, for perfectly ordered crystals, without zero-point energy, spin–orbit coupling, a Hubbard U or long-range dispersion forces."}, "values": {"volume_Å3_per_atom": 25.52, "density_g_per_cm3": 8.88, "formation_energy_eV_per_atom": -0.609, "band_gap_eV": 0.0, "magnetic_order": "none"}, "structure": {"cell": {"a": 3.506, "c": 9.587}, "sites": [["Pb", "1a", 0, 0, 0], ["Ta", "1d", "1/3", "2/3", 0.5], ["Se", "2g", 0, 0, 0.3268]], "relaxed_in": "revPBE", "starting_structure": "a measured one from the Crystallography Open Database", "before_relaxation": {"space_group": "P-6m2", "cell": {"a": 3.44, "c": 9.35}, "sites": [["Pb", "1a", 0, 0, 0], ["Ta", "1d", "1/3", "2/3", 0.5], ["Se", "2g", 0, 0, 0.31]]}}, "measured": ["Measured at an unlisted temperature: a = 3.440 Å and c = 9.350 Å (Physica B and C (Netherland) 99, 121, 1980; COD 1537921). The relaxed volume is 6.5% larger. In the measured cell, the relaxed fractional coordinates put every atom within 0.16 Å of its measured place. One Pb atom's 2 nearest Se in the measured crystal lie at a mean of 2.90 Å, and in the relaxed one the same atoms lie at a mean of 3.13 Å. Either the calculation or the measurement may be at fault, since published coordinates are often much less sure than the cell."], "notes_on_the_results": {"notes": ["Relaxed PbTaSe₂: space group P-6m2, 4 atoms in the primitive cell, 25.52 Å³ per atom, 8.88 g/cm³", "Neighbours: Pb has 2 Se at 3.13 Å (180° apart) and 6 Pb at 3.51 Å. Ta has 6 Se at 2.62 Å and 6 Ta at 3.51 Å [TaSe₆ trigonal prism]. Se has 3 Ta at 2.62 Å and 1 Pb at 3.13 Å.", "DFT ends in this structure both from the starting structure and from a learned potential's guess.", "Formation energy: −0.609 eV per atom, from fcc Pb (space group Fm-3m), bcc Ta (space group Im-3m) and trigonal Se (space group P3_121).", "Magnetism: no moments. No lower state came from starting with parallel or opposed spins.", "Band gap (revPBE): none, so it is a metal. The density of states at the Fermi level, averaged over about 0.1 eV, is 0.49 per eV per atom."]}, "run_times": {"this_calculation": ["revPBE single point, 9 runs: from 5 s (4 atoms, 400 k-points, light settings) to 15 s (8 atoms, 200 k-points, spin-polarised, light settings) on 4 vCPUs (AMD EPYC), summing to 78 s.", "revPBE relaxation, 5 runs (4 atoms): from 6 s (192 k-points, 5 steps) to 23 s (2,527 k-points, 5 steps) on 4 vCPUs (AMD EPYC), summing to 51 s.", "revPBE single point with band energies (4 atoms, 484 k-points, bands at 184 k-points): 11 s on 4 vCPUs (AMD EPYC).", "Together these used 9.3 vCPU-minutes."]}}